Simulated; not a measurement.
{"formula": "CaTa2Ir2", "space_group": "I4/mmm", "property": "Mössbauer parameters", "of": {"nucleus": "193Ir"}, "method": {"name": "r²SCAN", "program": "dft", "known_error": "These runs use's own PAW data, which differ from the ground state's."}, "notes": ["Spin–orbit coupling is left out, which can move the gradients at and beside Ta and Ir. In our tests it moved some heavy elements' by next to nothing, and Bi's in Bi₂Se₃ by over half."], "values": {"sites": {"Ir": {"isomer_shift_mm_per_s": 2.85, "quadrupole_splitting_mm_per_s": -3.94, "Vzz_1e21_V_per_m2": -25.5, "asymmetry": 0, "Vzz_axis": "along c (towards a neighbouring Ir)"}}}, "structure": {"cell": {"a": 4.429, "c": 10.483}, "sites": [["Ca", "2a", 0, 0, 0], ["Ta", "4d", 0, 0.5, 0.25], ["Ir", "4e", 0, 0, 0.3754]], "relaxed_in": "r²SCAN", "starting_structure": "a calculated one from the Open Quantum Materials Database"}, "ground_state": {"method": "r²SCAN", "program": "dft", "energy_above_hull_meV_per_atom": 0, "magnetic_order": "none"}, "notes_on_the_results": {"notes": ["The parameters are for atoms at rest. Velocities are for the γ ray of 73 keV. The splitting has the sign of eQVzz, for the ground level's tabulated quadrupole moment Q of +751 mb (Stone, IAEA, INDC(NDS)-0833, 2021).", "By Löwdin's projections in the DFT code, Ir's d orbitals hold 7.89 electrons, and dxy + dx²−y² − (dxz + dyz)/2 − dz² is −0.02, with z along the axis of Vzz. These counts move charge from anions to cations, so they compare only between sites with like neighbours, and to about 0.03 electron. A positive imbalance makes Vzz more positive, but uneven p orbitals, which aren't counted, often outweigh it.", "The isomer shift is against Ir metal, from the density at the nucleus by a straight line that is fitted to the measured shifts of 7 sites. So few sites make the known error itself unsure, and five of them are complex ions, which we calculated in salts of our own choice."]}, "run_times": {"this_property": ["r²SCAN single point with electric field gradients (5 atoms, 4,000 k-points): 79 s on 4 vCPUs (Intel Xeon).", "r²SCAN single point with electric field gradients on a coarser k-mesh as a check (5 atoms, 1,944 k-points): 44 s on 4 vCPUs (Intel Xeon).", "r²SCAN single point (5 atoms, 864 k-points): 13 s on 4 vCPUs (AMD EPYC).", "Together these used 9.1 vCPU-minutes."]}}